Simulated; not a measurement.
{"material": "amorphous Al₀.₅Ga₀.₅O₀.₉₁N₀.₃₉ on monolayer WS₂", "family": "amorphous insulators on monolayer channels", "design": {"channel": "WS2", "host": "Al", "guest": "Ga", "share": 0.5, "nitrogen": 0.3}, "what": "one periodic stack of amorphous Al₀.₅Ga₀.₅O₀.₉₁N₀.₃₉ and monolayer WS₂, with two interfaces", "formula": "Al31Ga31W12H8N26O58S24", "method": "A stack is periodic, with one perfect trigonal prismatic sheet of 12 formula units between the two faces of a film of the insulator. The film was melted and quenched alone by the learned potential PET-MAD, with every mass set to 25 u, and four hydrogens on each face, which extra anions balance (two H₂O in an oxide). Restraints kept it within 21 Å, the anions apart, and each hydrogen on an anion near its face. That potential, with D3's dispersion, laid the sheet on the film and set the stack's height. Then r²SCAN+rVV10 relaxed its atoms for up to about eight steps at Γ, and r²SCAN at one other k-point lined up the sheet and the film's middle by the potentials at their atoms. The insulator's edges are medians over 6 cells of the glass alone, which PET-MAD quenched and r²SCAN relaxed. They are from PBE0 with 1/ε∞ of exact exchange, in one snapshot of PET-MAD's zero-point and 300 K vibrations. The sheet is cut from the 2H crystal, as r²SCAN+rVV10 relaxes that. Its edges are the free sheet's in HSE06, each moved as spin–orbit coupling moves r²SCAN's. The code is our DFT code, but for the crystal, the spin–orbit shifts and the glass's ε∞, which are VASP's.", "check_against_measurements": {"summary": "This method failed its check, against 20 barriers for holes by photoemission on MoS₂ and WS₂ of one or more layers. A change of insulator was 1.31 eV off (root mean square), where 0.5 was allowed and predicting no change gives 1.28. The values were 1.0 eV off, and the worst, one each of TiO₂ and ZnO, 2.5 eV. Three changes of channel on silica were 0.95 eV off, against 0.57. Six conduction edges by internal photoemission were from 0.4 eV too low to 1.4 eV too high. These figures are from before hydrogen was tethered to the anions in the melt. The channel's gap, which the barrier for electrons subtracts, is unchecked, as are the density, the permittivity and the bonds.", "properties": {}}, "caveats": ["The barriers rest on the dipoles of the film's faces, which the potential and the assumed amount of hydrogen set, and the standard errors leave that out. The potential feels no long-range field, and nothing keeps a film unpolarised. So a stack's barriers are for the film's middle, between faces whose own can differ by 2 eV. An insulator that is grown on a sheet may meet it quite differently, and its screening of the sheet's gap isn't included.", "A stack has a gap if r²SCAN gives it over 0.3 eV at its one k-point. The others are averaged in, and the mean is unsound if they are the majority.", "By our own rule, a cell is partly crystallised if its cations' strongest Bragg peak is over half a perfect crystal's. Glassy ones have 0.15 to 0.4 of it, and some lie between.", "The hybrid's gaps of these glasses can miss those of real films by about 2 eV either way. Silica's is 9.9 eV against a measured 8.9 (Afanas'ev and Stesmans, 2000).", "The quick quench leaves defects in some films, such as molecules of water, or silicon with under four anions."], "against_photoemission": "This very pair wasn't compared. In the check's Al₂O₃ on monolayer WS₂, the barrier for holes is 0.32 eV above one group's measured value. Nitrogen moves the valence edge, and this design may miss by another amount.", "this_stack": {"electron_barrier_ev": 0.659, "hole_barrier_ev": 1.533, "r2scan_gap_at_one_k_point_ev": 1.44}, "mean_of_all_stacks": {"electron_barrier_ev": 0.538, "hole_barrier_ev": 1.65, "percent_with_a_gap": 100.0}, "partly_crystallised": false, "strongest_bragg_peak_of_the_cations": 0.257, "closest_pair_across_without_hydrogen": {"atoms": "S–Ga", "angstrom": 2.92}, "hydrogens_on_no_anion": 0, "oxygens_with_two_or_more_hydrogens": 0, "quench_ps": 15.0, "structure_from_learned_potential": {"lattice_angstrom": [[10.97, 0.0, 0.0], [-5.485, 9.5, 0.0], [0.0, 0.0, 25.463]], "sites_fractional": [["W", 0.1859, 0.6603, 0.0612], ["S", 0.8523, 0.3247, 0.0017], ["S", 0.8531, 0.3283, 0.1236], ["W", 0.3526, 0.9933, 0.0615], ["S", 0.0189, 0.6589, 0.9996], ["S", 0.0187, 0.6608, 0.1224], ["W", 0.1849, 0.16, 0.0595], ["S", 0.8529, 0.8281, 0.9991], ["S", 0.8524, 0.8265, 0.122], ["W", 0.353, 0.4946, 0.0598], ["S", 0.0173, 0.1607, 0.9997], ["S", 0.0207, 0.1605, 0.1224], ["W", 0.5189, 0.8266, 0.0615], ["S", 0.1848, 0.4935, 0.9996], ["S", 0.1879, 0.4946, 0.1223], ["W", 0.5212, 0.3276, 0.0603], ["S", 0.1868, 0.9921, 0.9995], ["S", 0.1827, 0.9937, 0.1206], ["W", 0.6864, 0.6605, 0.0604], ["S", 0.3538, 0.3272, 0.9985], ["S", 0.3535, 0.3269, 0.1192], ["W", 0.8528, 0.9936, 0.0614], ["S", 0.5196, 0.6616, 0.9992], ["S", 0.519, 0.6591, 0.122], ["W", 0.6857, 0.1598, 0.0629], ["S", 0.3528, 0.827, 0.0002], ["S", 0.3519, 0.8267, 0.123], ["W", 0.8522, 0.4933, 0.0615], ["S", 0.5208, 0.1596, 0.0], ["S", 0.5175, 0.1617, 0.123], ["W", 0.0177, 0.8257, 0.0604], ["S", 0.6872, 0.4937, 0.9991], ["S", 0.6858, 0.4944, 0.1221], ["W", 0.0198, 0.327, 0.062], ["S", 0.6856, 0.9942, 0.0008], ["S", 0.6863, 0.9925, 0.1234], ["O", 0.7652, 0.3741, 0.5623], ["Ga", 0.4187, 0.3823, 0.4908], ["Ga", 0.0924, 0.1072, 0.5745], ["Ga", 0.1936, 0.1426, 0.2625], ["Ga", 0.5061, 0.4617, 0.3711], ["O", 0.6111, 0.1628, 0.4691], ["N", 0.0058, 0.021, 0.2456], ["O", 0.0693, 0.21, 0.5187], ["Al", 0.003, 0.4144, 0.6683], ["O", 0.7581, 0.3796, 0.7973], ["Ga", 0.0496, 0.5433, 0.4274], ["N", 0.5328, 0.567, 0.817], ["Ga", 0.4423, 0.3701, 0.8329], ["O", 0.1291, 0.4236, 0.4062], ["O", 0.5122, 0.2901, 0.8746], ["Ga", 0.9286, 0.6329, 0.3297], ["Al", 0.6048, 0.7349, 0.4402], ["Al", 0.3745, 0.7772, 0.3813], ["Al", 0.8638, 0.7156, 0.7297], ["N", 0.625, 0.4595, 0.4876], ["N", 0.7856, 0.0116, 0.7158], ["Ga", 0.6351, 0.6901, 0.6365], ["N", 0.3019, 0.2598, 0.3169], ["O", 0.0364, 0.6534, 0.5968], ["O", 0.7963, 0.7917, 0.7736], ["O", 0.0869, 0.8863, 0.4414], ["Al", 0.7613, 0.0517, 0.3791], ["O", 0.3576, 0.6642, 0.8839], ["N", 0.3492, 0.4024, 0.6925], ["O", 0.6698, 0.9198, 0.4331], ["O", 0.5139, 0.5532, 0.307], ["N", 0.3193, 0.4974, 0.5101], ["O", 0.6993, 0.1475, 0.6256], ["Ga", 0.0893, 0.1603, 0.8478], ["N", 0.7412, 0.0508, 0.535], ["O", 0.8058, 0.5086, 0.2815], ["Al", 0.2974, 0.4946, 0.4359], ["Ga", 0.8689, 0.1833, 0.5885], ["O", 0.8562, 0.444, 0.6641], ["Al", 0.9363, 0.0059, 0.6791], ["Ga", 0.1334, 0.4063, 0.5382], ["O", 0.3681, 0.1165, 0.4149], ["O", 0.486, 0.5432, 0.597], ["N", 0.9232, 0.046, 0.611], ["Al", 0.939, 0.5243, 0.5475], ["Al", 0.1906, 0.6876, 0.632], ["O", 0.2461, 0.2662, 0.8058], ["Al", 0.2606, 0.2368, 0.7347], ["O", 0.5316, 0.3471, 0.2426], ["Al", 0.4456, 0.6685, 0.5511], ["N", 0.9046, 0.5449, 0.3952], ["Al", 0.9349, 0.1609, 0.7546], ["N", 0.1679, 0.5772, 0.6931], ["Al", 0.2962, 0.9363, 0.7059], ["Ga", 0.7171, 0.6166, 0.5335], ["N", 0.6022, 0.3505, 0.371], ["O", 0.6839, 0.8072, 0.8781], ["O", 0.2697, 0.8333, 0.7649], ["O", 0.1924, 0.842, 0.6546], ["O", 0.9033, 0.6518, 0.5117], ["O", 0.6375, 0.1052, 0.3677], ["Ga", 0.4821, 0.1623, 0.228], ["N", 0.66, 0.6402, 0.3971], ["O", 0.9314, 0.2968, 0.7213], ["O", 0.7566, 0.7149, 0.2474], ["N", 0.8989, 0.8027, 0.3369], ["Al", 0.5504, 0.1784, 0.4038], ["O", 0.5163, 0.1102, 0.8013], ["O", 0.4109, 0.2201, 0.5227], ["Al", 0.789, 0.4401, 0.7303], ["N", 0.017, 0.3722, 0.5981], ["O", 0.0403, 0.4936, 0.4996], ["Ga", 0.6567, 0.8349, 0.7447], ["O", 0.6145, 0.8406, 0.6038], ["O", 0.2665, 0.3378, 0.2278], ["O", 0.7935, 0.3789, 0.8934], ["O", 0.9509, 0.6231, 0.7462], ["O", 0.314, 0.1013, 0.7195], ["O", 0.07, 0.1363, 0.7217], ["Ga", 0.5267, 0.5183, 0.7378], ["N", 0.1252, 0.949, 0.5658], ["N", 0.619, 0.1581, 0.267], ["O", 0.7082, 0.5502, 0.7159], ["Al", 0.3265, 0.0879, 0.5727], ["N", 0.3962, 0.8548, 0.3162], ["O", 0.9235, 0.1843, 0.3316], ["O", 0.2006, 0.7123, 0.4042], ["Ga", 0.7338, 0.9871, 0.8473], ["O", 0.0931, 0.1101, 0.392], ["N", 0.3533, 0.3674, 0.4202], ["Al", 0.5664, 0.9709, 0.5788], ["Al", 0.0427, 0.2436, 0.3842], ["O", 0.8656, 0.6553, 0.8617], ["O", 0.4831, 0.9877, 0.7116], ["Ga", 0.8896, 0.085, 0.4881], ["N", 0.0652, 0.7417, 0.2712], ["Ga", 0.0136, 0.8487, 0.5067], ["O", 0.8934, 0.1633, 0.4264], ["Ga", 0.733, 0.5159, 0.4187], ["Al", 0.4142, 0.3705, 0.6283], ["O", 0.6092, 0.7063, 0.5097], ["N", 0.9175, 0.1181, 0.8244], ["Ga", 0.3385, 0.5706, 0.6762], ["O", 0.2706, 0.2049, 0.6061], ["Al", 0.0119, 0.8031, 0.6175], ["Ga", 0.6854, 0.1022, 0.696], ["N", 0.2884, 0.0341, 0.2388], ["O", 0.4753, 0.3307, 0.7627], ["Al", 0.5056, 0.7093, 0.8487], ["Al", 0.6401, 0.2519, 0.8488], ["Ga", 0.666, 0.337, 0.2995], ["O", 0.0805, 0.5577, 0.8242], ["N", 0.7979, 0.7347, 0.5946], ["O", 0.3237, 0.657, 0.6071], ["O", 0.4719, 0.8441, 0.5253], ["O", 0.6513, 0.2564, 0.7074], ["N", 0.5405, 0.6827, 0.7004], ["O", 0.4298, 0.9203, 0.4281], ["O", 0.1914, 0.9457, 0.3497], ["N", 0.7039, 0.9241, 0.3184], ["Al", 0.5742, 0.0009, 0.3066], ["Ga", 0.1274, 0.6367, 0.7595], ["Al", 0.0357, 0.9263, 0.3791], ["Al", 0.7802, 0.8968, 0.5662], ["O", 0.8852, 0.9162, 0.5055], ["O", 0.4253, 0.6654, 0.4134], ["Ga", 0.7333, 0.6878, 0.8387], ["O", 0.6746, 0.1107, 0.8784], ["N", 0.5654, 0.866, 0.8028], ["O", 0.9549, 0.8495, 0.6813], ["O", 0.5484, 0.3331, 0.6254], ["Ga", 0.698, 0.7348, 0.3245], ["O", 0.4457, 0.0326, 0.586], ["Al", 0.4544, 0.9337, 0.7819], ["Al", 0.284, 0.1982, 0.3829], ["Ga", 0.2594, 0.9153, 0.4157], ["O", 0.1565, 0.1197, 0.9041], ["Ga", 0.9518, 0.8327, 0.2624], ["Al", 0.494, 0.1892, 0.7437], ["Ga", 0.2529, 0.8818, 0.2911], ["Al", 0.4167, 0.3975, 0.2704], ["Al", 0.5698, 0.9751, 0.4756], ["Ga", 0.9031, 0.5191, 0.8412], ["Ga", 0.8773, 0.0408, 0.2845], ["Ga", 0.6098, 0.2916, 0.5157], ["Al", 0.6976, 0.3212, 0.6302], ["H", 0.7454, 0.6197, 0.2496], ["H", 0.2411, 0.9827, 0.205], ["H", 0.0549, 0.6728, 0.2424], ["H", 0.2728, 0.3517, 0.1903], ["H", 0.764, 0.4247, 0.9187], ["H", 0.7385, 0.1606, 0.907], ["H", 0.2537, 0.1447, 0.8991], ["H", 0.2638, 0.6252, 0.8695]]}, "structure_after_r2scan": {"lattice_angstrom": [[10.97, 0.0, 0.0], [-5.485, 9.5, 0.0], [0.0, 0.0, 25.463]], "sites_fractional": [["W", 0.1807, 0.6224, 0.0581], ["S", 0.8463, 0.2855, 0.9981], ["S", 0.8482, 0.2892, 0.121], ["W", 0.3469, 0.9546, 0.0588], ["S", 0.0133, 0.6203, 0.9961], ["S", 0.0136, 0.6219, 0.1198], ["W", 0.1797, 0.1212, 0.0571], ["S", 0.8464, 0.789, 0.9963], ["S", 0.8478, 0.7882, 0.1199], ["W", 0.3475, 0.4551, 0.0578], ["S", 0.012, 0.1217, 0.9965], ["S", 0.015, 0.1219, 0.1199], ["W", 0.5133, 0.7881, 0.0588], ["S", 0.1798, 0.4547, 0.9965], ["S", 0.1809, 0.456, 0.1195], ["W", 0.5144, 0.2888, 0.058], ["S", 0.1811, 0.9535, 0.9964], ["S", 0.1771, 0.9534, 0.1185], ["W", 0.6806, 0.6226, 0.0584], ["S", 0.3478, 0.2886, 0.9959], ["S", 0.3471, 0.2866, 0.1185], ["W", 0.8473, 0.9551, 0.0587], ["S", 0.5139, 0.6226, 0.9965], ["S", 0.5134, 0.6207, 0.1202], ["W", 0.6804, 0.1214, 0.06], ["S", 0.3478, 0.7895, 0.9969], ["S", 0.3464, 0.788, 0.1205], ["W", 0.8472, 0.4546, 0.0585], ["S", 0.5148, 0.1213, 0.9974], ["S", 0.5124, 0.1231, 0.1209], ["W", 0.0123, 0.7868, 0.0575], ["S", 0.6806, 0.4561, 0.9971], ["S", 0.6809, 0.4558, 0.12], ["W", 0.0138, 0.2878, 0.0588], ["S", 0.6801, 0.9558, 0.9977], ["S", 0.6806, 0.9537, 0.1211], ["O", 0.7695, 0.3853, 0.5629], ["Ga", 0.4189, 0.3901, 0.4908], ["Ga", 0.0939, 0.1174, 0.5758], ["Ga", 0.1945, 0.1542, 0.2623], ["Ga", 0.5078, 0.4737, 0.3713], ["O", 0.6119, 0.1733, 0.47], ["N", 0.006, 0.0326, 0.2463], ["O", 0.0696, 0.219, 0.5198], ["Al", 0.0071, 0.4223, 0.6702], ["O", 0.7607, 0.3867, 0.7982], ["Ga", 0.0507, 0.5539, 0.4283], ["N", 0.5337, 0.5726, 0.8173], ["Ga", 0.4442, 0.376, 0.8337], ["O", 0.1296, 0.4347, 0.407], ["O", 0.5166, 0.2979, 0.8755], ["Ga", 0.9306, 0.6451, 0.3311], ["Al", 0.6047, 0.7461, 0.4411], ["Al", 0.3735, 0.7868, 0.3819], ["Al", 0.8653, 0.7232, 0.7311], ["N", 0.6249, 0.4684, 0.4889], ["N", 0.788, 0.0229, 0.7171], ["Ga", 0.6357, 0.6989, 0.6368], ["N", 0.3053, 0.2715, 0.316], ["O", 0.0356, 0.6619, 0.597], ["O", 0.7976, 0.799, 0.7751], ["O", 0.0892, 0.8999, 0.4418], ["Al", 0.7623, 0.0637, 0.38], ["O", 0.3507, 0.6652, 0.8802], ["N", 0.3513, 0.4112, 0.6938], ["O", 0.671, 0.9312, 0.4341], ["O", 0.5168, 0.5656, 0.3072], ["N", 0.3201, 0.5066, 0.5107], ["O", 0.702, 0.1581, 0.6267], ["Ga", 0.089, 0.1504, 0.8471], ["N", 0.7431, 0.0611, 0.5365], ["O", 0.8114, 0.5202, 0.2826], ["Al", 0.2978, 0.5052, 0.4368], ["Ga", 0.8717, 0.1922, 0.5901], ["O", 0.8595, 0.451, 0.6656], ["Al", 0.9383, 0.0152, 0.6804], ["Ga", 0.1348, 0.4155, 0.5397], ["O", 0.3705, 0.1295, 0.4145], ["O", 0.4856, 0.552, 0.5981], ["N", 0.9237, 0.0531, 0.6122], ["Al", 0.9384, 0.539, 0.5462], ["Al", 0.1901, 0.6959, 0.6325], ["O", 0.2471, 0.2706, 0.8077], ["Al", 0.2634, 0.2453, 0.736], ["O", 0.5362, 0.3602, 0.2426], ["Al", 0.4458, 0.6781, 0.5516], ["N", 0.9058, 0.5567, 0.3967], ["Al", 0.9381, 0.171, 0.7565], ["N", 0.1714, 0.588, 0.694], ["Al", 0.2974, 0.9441, 0.7064], ["Ga", 0.7164, 0.6268, 0.5338], ["N", 0.605, 0.3636, 0.3717], ["O", 0.6814, 0.8102, 0.8793], ["O", 0.2712, 0.8424, 0.7659], ["O", 0.1915, 0.8497, 0.6556], ["O", 0.9031, 0.6643, 0.5113], ["O", 0.637, 0.1155, 0.3688], ["Ga", 0.4826, 0.1734, 0.2314], ["N", 0.6611, 0.6516, 0.3984], ["O", 0.938, 0.3103, 0.7248], ["O", 0.7578, 0.7296, 0.247], ["N", 0.8994, 0.8134, 0.3375], ["Al", 0.5528, 0.1919, 0.4045], ["O", 0.519, 0.1182, 0.8022], ["O", 0.4107, 0.2274, 0.5231], ["Al", 0.7916, 0.4475, 0.7313], ["N", 0.0252, 0.3762, 0.6016], ["O", 0.0418, 0.5043, 0.5012], ["Ga", 0.6603, 0.8439, 0.7455], ["O", 0.615, 0.8497, 0.6045], ["O", 0.2725, 0.3508, 0.2262], ["O", 0.7997, 0.3846, 0.894], ["O", 0.9531, 0.6315, 0.7476], ["O", 0.3156, 0.109, 0.7205], ["O", 0.0723, 0.1441, 0.7234], ["Ga", 0.5289, 0.5263, 0.7386], ["N", 0.1255, 0.9583, 0.5664], ["N", 0.622, 0.1696, 0.268], ["O", 0.7105, 0.5574, 0.7179], ["Al", 0.3266, 0.0956, 0.5732], ["N", 0.3965, 0.8663, 0.3169], ["O", 0.9236, 0.1964, 0.3325], ["O", 0.1998, 0.7234, 0.4044], ["Ga", 0.7346, 0.9906, 0.8485], ["O", 0.0942, 0.1227, 0.3917], ["N", 0.354, 0.3787, 0.4202], ["Al", 0.5679, 0.9801, 0.579], ["Al", 0.0422, 0.2551, 0.3851], ["O", 0.8655, 0.6603, 0.8624], ["O", 0.4841, 0.9948, 0.7126], ["Ga", 0.8897, 0.095, 0.4889], ["N", 0.0664, 0.7542, 0.2715], ["Ga", 0.0148, 0.8613, 0.5068], ["O", 0.8937, 0.175, 0.4275], ["Ga", 0.734, 0.527, 0.4199], ["Al", 0.4162, 0.3793, 0.6292], ["O", 0.6097, 0.7173, 0.5107], ["N", 0.919, 0.1179, 0.8255], ["Ga", 0.341, 0.5796, 0.6764], ["O", 0.2729, 0.2136, 0.6072], ["Al", 0.0111, 0.812, 0.6178], ["Ga", 0.6844, 0.109, 0.6966], ["N", 0.289, 0.046, 0.2384], ["O", 0.4757, 0.3372, 0.7635], ["Al", 0.5041, 0.7132, 0.8483], ["Al", 0.6436, 0.259, 0.8496], ["Ga", 0.6702, 0.3503, 0.3005], ["O", 0.0841, 0.5662, 0.825], ["N", 0.7983, 0.7439, 0.595], ["O", 0.3246, 0.6669, 0.6077], ["O", 0.473, 0.8542, 0.5256], ["O", 0.6527, 0.2644, 0.7084], ["N", 0.544, 0.6916, 0.7013], ["O", 0.4287, 0.9293, 0.4291], ["O", 0.1925, 0.9581, 0.3498], ["N", 0.7047, 0.9358, 0.3197], ["Al", 0.5752, 0.0114, 0.3075], ["Ga", 0.1297, 0.646, 0.7603], ["Al", 0.0371, 0.9387, 0.3794], ["Al", 0.7806, 0.9057, 0.5667], ["O", 0.8852, 0.9262, 0.5059], ["O", 0.4257, 0.6763, 0.4144], ["Ga", 0.7326, 0.6925, 0.8397], ["O", 0.6815, 0.1197, 0.8786], ["N", 0.5672, 0.873, 0.8035], ["O", 0.9536, 0.857, 0.6823], ["O", 0.5532, 0.3457, 0.6262], ["Ga", 0.6987, 0.747, 0.326], ["O", 0.4477, 0.0422, 0.5871], ["Al", 0.4554, 0.9411, 0.7831], ["Al", 0.2851, 0.2099, 0.3822], ["Ga", 0.2613, 0.9285, 0.4156], ["O", 0.1528, 0.0893, 0.8987], ["Ga", 0.9519, 0.8438, 0.2631], ["Al", 0.4956, 0.1967, 0.7446], ["Ga", 0.2535, 0.8934, 0.2914], ["Al", 0.4201, 0.4103, 0.27], ["Al", 0.5693, 0.9861, 0.4758], ["Ga", 0.9063, 0.5264, 0.842], ["Ga", 0.8783, 0.0521, 0.2858], ["Ga", 0.6105, 0.3013, 0.5171], ["Al", 0.7016, 0.3317, 0.6308], ["H", 0.742, 0.6331, 0.2477], ["H", 0.2425, 0.9937, 0.2045], ["H", 0.054, 0.6827, 0.2435], ["H", 0.2662, 0.3764, 0.1907], ["H", 0.7693, 0.4283, 0.92], ["H", 0.7517, 0.1748, 0.905], ["H", 0.2523, 0.1223, 0.8945], ["H", 0.2562, 0.6257, 0.8658]]}, "definitions": "The barrier for holes is the channel's valence edge less the insulator's, and that for electrons is the insulator's conduction edge less the channel's. By our own rule, the glass's valence edge passes over one filled level for every 20 anions, which in oxides usually puts it 0.2 to 0.7 eV under the highest, and with nitrogen can put it further. Its conduction edge passes over up to as many empty levels that are spread over fewer than ten atoms.", "run_times": ["r²SCAN and HSE06 on the channel in our DFT code, 2 runs (3 to 12 atoms): 22 to 28 s each on 16 vCPUs (AMD EPYC, Intel Xeon).", "melt, quench and vibrations of the glass with PET-MAD, 6 runs (129 atoms): 1,003 to 2,839 s each on 4 vCPUs (AMD EPYC, Intel Xeon).", "r²SCAN relaxation of the glass in our DFT code, 6 runs (129 atoms): 113 to 293 s each on 16 vCPUs (AMD EPYC, Intel Xeon).", "levels of the glass in our DFT code, once with HSE06 and twice with dielectric-dependent PBE0, 6 runs (129 atoms): 234 to 451 s each on 16 vCPUs (AMD EPYC).", "melt and quench of the film with PET-MAD, 16 runs (154 atoms): 1,710 to 3,673 s each on 4 vCPUs (AMD EPYC, Intel Xeon).", "relaxation of the sheet on the film with PET-MAD and D3, 16 runs (190 atoms): 431 to 1,202 s each on 4 vCPUs (AMD EPYC, Intel Xeon).", "r²SCAN+rVV10 relaxation of the stack in our DFT code, 16 runs (190 atoms): 59 to 179 s each on 16 vCPUs (AMD EPYC, Intel Xeon)."]}